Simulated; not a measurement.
{"formula": "ScFe2B6", "space_group": "Immm", "property": "orbital make-up of the electronic states", "method": {"name": "r²SCAN, with Löwdin's projections of the states", "program": "our DFT code", "known_error": "In our tests on 61 crystals, our DFT code and VASP agreed within 0.05 eV on a centre and 1 point on a share nine times in ten, but another choice of orbitals often changes a share by 10 to 60% of itself, and typically moves a centre by 0.1 eV, or by 0.3 for an early metal's d and 0.7 for a metal's p."}, "notes": ["Our DFT code projects the states on free atoms' orbitals, made orthogonal by Löwdin's method, and our own script averages over energy, so counts and shares are approximate.", "A shell's centre is the mean energy of the middle 80% of its filled states, over all its element's atoms, and its marks are the means around their 10% and 90% points. Its count includes its share of the bonds, so a formally empty shell has one too.", "Energies are from the Fermi level, and states are counted down to −12 eV, or −17 for Sc 3d and B 2p. A shell may have gaps between its marks, so its centre is a mean and needn't be a level. Weight in a distant band can pull a mark far out, and the centre too.", "Densities of states are of both spins, and are converged to about 5%, except beside narrow peaks and in dips. Those at the Fermi level are averaged over about 0.1 eV, so beside a steep edge they take in its tail.", "The rest of the states lies in shells that aren't named, such as most elements' outer s, or in no orbital, as between the atoms. Most metals' empty p shells aren't projected on, so their neighbours' counts and shares take in part of that weight.", "The d shell of Sc is wide enough to take in part of the neighbours' states, so its weight in the filled states and at the Fermi level can be too high.", "The remaining notes are on the crystal's structure and ground state.", "r²SCAN puts the magnetic metals Cr, Fe and Co too low in energy beside many of their compounds, so one that has been made can seem unstable, most of all where that element is among its competing phases.", "r²SCAN can give a metal moments that are too large, or that the real one lacks, and can choose the wrong order."], "values": {"filled_shells": {"Sc 3d": {"electrons_per_atom": 1.7, "centre_eV": -3.5, "lower_mark_eV": -8.9, "upper_mark_eV": -0.8}, "Fe 3d": {"electrons_per_atom": 6.8, "centre_eV": -3.15, "lower_mark_eV": -6.4, "upper_mark_eV": -0.9}, "B 2p": {"electrons_per_atom": 2.6, "centre_eV": -5.71, "lower_mark_eV": -10.6, "upper_mark_eV": -2.1}}, "states_at_the_fermi_level_per_eV_per_atom": 0.27, "mean_states_per_eV_per_atom_in_ranges_from_the_fermi_level": {"−1.5 to 0 eV": 0.33, "−0.3 to 0 eV": 0.29, "0 to 0.3 eV": 0.33, "0 to 1.5 eV": 0.41}, "shares_at_the_fermi_level_percent": {"Fe 3d": 62, "B 2p": 26, "Sc 3d": 9, "the rest": 3}, "states_at_the_fermi_level_per_eV_per_atom_of_its_element": {"Sc 3d": 0.21, "Fe 3d": 0.74, "B 2p": 0.1}}, "structure": {"cell": {"a": 3.022, "b": 6.098, "c": 8.266}, "sites": [["Sc", "2a", 0, 0, 0], ["Fe", "4j", 0.5, 0, 0.346], ["B", "4h", 0, 0.1518, 0.5], ["B", "8l", 0, 0.2437, 0.3069]], "relaxed_in": "r²SCAN", "starting_structure": "a calculated one from the Alexandria database"}, "ground_state": {"method": "r²SCAN", "program": "our DFT code", "energy_above_hull_meV_per_atom": 73, "magnetic_order": "antiferromagnetic"}, "notes_on_the_results": {"notes": ["Within 1.5 eV of the Fermi level the density of states, per eV and atom and averaged over about 0.1 eV, is highest (0.53) at +0.60 eV. It stays above half of that from +0.08 to +1.38 eV. Within 1.5 eV of the Fermi level it is lowest (0.16) at −0.45 eV."]}, "run_times": {"this_property": ["Our DFT code, r²SCAN single point with density of states (18 atoms, 12×12×12 k-mesh, 23×23×23 k-mesh for the density of states, spin-polarised): 19 min on 16 vCPUs (Intel Xeon)."]}}